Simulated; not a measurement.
{"formula": "ZnSiP2", "space_group": "I-42d", "property": "a first look at the mean thermal expansion and, from orthorhombic up, each axis's", "method": {"name": "quasi-harmonic phonons in a learned potential, starting from the crystal as relaxed in r²SCAN", "program": "the learned potential PET-MAD", "settings": {"potential": "PET-MAD"}, "run_in": "PET-MAD", "by_quantity": ["bulk modulus: PET-MAD, Reuss's bound at 300 K, on a structure that the potential relaxed and DFT didn't", "Grüneisen parameter: PET-MAD, quasi-harmonic to first order, on a structure that the potential relaxed and DFT didn't, at 300 K", "heat capacity: PET-MAD, quasi-harmonic to first order, at constant pressure, on a structure that the potential relaxed and DFT didn't, at 300 K", "linear thermal expansion: PET-MAD, quasi-harmonic to first order, on a structure that the potential relaxed and DFT didn't, at 300 K; a mean over directions", "mean linear thermal expansion: PET-MAD, quasi-harmonic to first order, on a structure that the potential relaxed and DFT didn't; a mean over directions"], "in_general": "The potential, not DFT, relaxes the crystal, whose phonons are calculated with it pulled and pushed. Grüneisen's relation gives the expansion, at the volume of 0 K. A potential's phonons can change erratically with strain. Which axis expands most is often wrong. The potential gives the forces and stresses. Our own scripts relax the crystal and take its compliance and force constants by finite differences, phonopy interpolates those, and the scripts sum over the modes.", "caveats": ["This first-order formula was chosen here over the full quasi-harmonic one because it matched measured expansions better, and this crystal may have been among those compared."]}, "caution": "Some of these results are doubtful; see the notes after them.", "values": {"mean_linear_thermal_expansion_at_300_K_by_a_learned_potential_in_10⁻⁶/K": 6.2, "mean_linear_thermal_expansion_from_300_to_1000_K_by_a_learned_potential_in_10⁻⁶/K": 7.3, "mean_Grüneisen_parameter_at_300_K_by_a_learned_potential": 0.82, "thermal_pressure_coefficient_at_300_K_by_a_learned_potential_in_MPa/K": 1.52, "Reuss_bulk_modulus_at_300_K_by_a_learned_potential_in_GPa": "80.0 (and 82.6 at 0 K without vibrations)", "heat_capacity_at_constant_pressure_at_300_K_by_a_learned_potential_in_J/(K·mol_of_atoms)": 21.3, "thermal_expansion_along_a_at_300_K_by_a_learned_potential_in_10⁻⁶/K": 7.6, "thermal_expansion_along_b_at_300_K_by_a_learned_potential_in_10⁻⁶/K": 7.6, "thermal_expansion_along_c_at_300_K_by_a_learned_potential_in_10⁻⁶/K": 3.4}, "structure": {"cell": {"a": 5.377, "c": 10.466}, "sites": [["Zn", "4a", 0, 0, 0], ["Si", "4b", 0, 0, 0.5], ["P", "8d", 0.2668, 0.25, 0.125]], "relaxed_in": "r²SCAN", "starting_structure": "a calculated one from the Open Quantum Materials Database"}, "notes_on_the_results": {"notes": ["Thermal expansion, quasi-harmonic to first order, in the learned potential PET-MAD, which learned r²SCAN. The potential itself relaxed the crystal, to 18.95 Å³ per atom, and every value here is for that structure, which DFT didn't relax. The phonons are on a dense mesh, with the crystal pulled and pushed a little. The axes are those of its cell in I-42d, with a = 5.38 and c = 10.48 Å. The values along them are very unsure: the length of our pulls alone can part two equivalent directions by 10 × 10⁻⁶/K, as it did when hcp Zr was treated as orthorhombic. It leaves out electrons, spins, defects, melting and other changes of phase, and any anharmonicity beyond the modes' shift with strain.", "At 300 K the mean linear coefficient is 6.2 × 10⁻⁶/K: 7.6 across c and 3.4 along c. The mean coefficient is 1.8 at 100 K, 4.8 at 200 K, 6.9 at 400 K, 7.2 at 500 K, 7.5 at 700 K, 7.7 at 1000 K and 7.8 at 1300 K, and averages 7.3 from 300 to 1000 K. The modes and the stiffness are kept as at 0 K, so a real crystal's coefficient usually rises further when hot.", "At 300 K the coefficient is the mean Grüneisen parameter, 0.82, times the heat capacity, 1.84 J/(K cm³), over three times the bulk modulus, 80.9 GPa by Reuss's bound, all at the volume that zero-point motion gives at 0 K. The first two multiply to the thermal pressure coefficient, by which the pressure rises at fixed volume: 1.52 MPa/K.", "The lowest third of the modes, at 118 cm⁻¹ on average and with 55% of their kinetic energy on Zn, have a Grüneisen parameter of 0.18, and add 0.5 × 10⁻⁶/K to the mean coefficient. For the middle third (279 cm⁻¹, 65% on P) those are 1.17 and 3.0, and for the highest (428 cm⁻¹, 57% on P) 1.27 and 2.7.", "If the cell were held, the thermal pressure would grow by 1.60 across c and 1.33 along c, in MPa/K. The compliances that turn that into strain, at the volume of 0 K, are S₁₁ + S₁₂ = 7.64, S₁₃ = −3.46 and S₃₃ = 10.9 per TPa.", "Zero-point motion changes the static crystal's volume by +0.58%, and warming to 300 K by a further +0.29%. That takes the bulk modulus from the static crystal's 82.6 GPa to 80.0. The heat capacity at 300 K is 21.2 J/(K·mol of atoms) at constant volume, and 21.3 at constant pressure."], "on_the_method": {"caveats": ["The phonons are on a dense mesh, with the crystal pulled and pushed a little. The axes are those of its cell in I-42d, with a = 5.38 and c = 10.48 Å. The values along them are very unsure: the length of our pulls alone can part two equivalent directions by 10 × 10⁻⁶/K, as it did when hcp Zr was treated as orthorhombic. It leaves out electrons, spins, defects, melting and other changes of phase, and any anharmonicity beyond the modes' shift with strain."]}}, "run_times": {"this_calculation": ["The learned potential PET-MAD, relaxation (8 atoms): 12 s on 4 vCPUs (AMD EPYC).", "The learned potential PET-MAD, relaxation, and quasi-harmonic phonons in supercells (8-atom unit cell): 2.5 min on 4 vCPUs (AMD EPYC).", "Together these used 11 vCPU-minutes."]}}